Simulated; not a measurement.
{"formula": "Na3PS4", "space_group": "I-43m", "property": "orbital make-up of the electronic states", "method": {"name": "r²SCAN, with Löwdin's projections of the states", "program": "our DFT code", "known_error": "In our tests on 61 crystals, our DFT code and VASP agreed within 0.05 eV on a centre and 1 point on a share nine times in ten, but another choice of orbitals often changes a share by 10 to 60% of itself, and typically moves a centre by 0.1 eV, or by 0.3 for an early metal's d and 0.7 for a metal's p."}, "notes": ["Our DFT code projects the states on free atoms' orbitals, made orthogonal by Löwdin's method, and our own script averages over energy, so counts and shares are approximate.", "A shell's centre is the mean energy of the middle 80% of its filled states, over all its element's atoms, and its marks are the means around their 10% and 90% points. Its count includes its share of the bonds, so a formally empty shell has one too.", "Energies are from the valence-band top, and states are counted down to −17 eV. A shell may have gaps between its marks, so its centre is a mean and needn't be a level. Weight in a distant band can pull a mark far out, and the centre too.", "The shares of the highest filled and the lowest empty state are means over any states that are degenerate with them. Those within 0.3 eV can differ, since a flatter band nearby can outweigh that state.", "The remaining notes are on the crystal's structure and ground state.", "The gap in r²SCAN is typically 20 to 30% too narrow, by our tests."], "caution": "Some of these results are doubtful; see the notes after them.", "values": {"filled_shells": {"P 3p": {"electrons_per_atom": 2.8, "centre_eV": null, "lower_mark_eV": null, "upper_mark_eV": -4.3}, "S 3p": {"electrons_per_atom": 4.8, "centre_eV": -2.07, "lower_mark_eV": -5.3, "upper_mark_eV": -0.5}}, "shares_within_0.3_eV_of_the_valence_band_top_percent": {"S 3p": 99, "the rest": 1}, "shares_within_0.3_eV_of_the_conduction_band_bottom_percent": {"S 3p": 49, "the rest": 51}, "shares_of_the_highest_filled_state_percent": {"S 3p": 100}, "shares_of_the_lowest_empty_state_percent": {"S 3p": 47, "the rest": 53}}, "structure": {"cell": {"a": 6.977}, "sites": [["Na", "6b", 0, 0.5, 0.5], ["P", "2a", 0, 0, 0], ["S", "8c", 0.1705, 0.1705, 0.1705]], "relaxed_in": "r²SCAN", "starting_structure": "a calculated one from the Open Quantum Materials Database"}, "ground_state": {"method": "r²SCAN", "program": "our DFT code", "energy_above_hull_meV_per_atom": 6, "magnetic_order": "none"}, "notes_on_the_results": {"notes": ["Part of P 3p lies far down, among the s bands, which pull its lower mark down to −12.5 eV, and can pull its centre too, which comes out at −7.45 eV, so neither is given as a value.", "The rest of the states lies in shells that aren't named, such as most elements' outer s, or in no orbital, as between the atoms. At the conduction-band bottom it is so large that the named shells are a poor description. Most metals' empty p shells aren't projected on, so their neighbours' counts and shares take in part of that weight.", "The remaining notes are on the crystal's structure and ground state.", "The crystal lies 6 meV per atom above another structure of this formula, a measured one (COD 7229732) in space group P-42_1c."]}, "run_times": {"this_property": ["Our DFT code, r²SCAN single point with density of states (8 atoms, 5×5×5 k-mesh, 11×11×11 k-mesh for the density of states): 13 s on 4 vCPUs (AMD EPYC)."]}}